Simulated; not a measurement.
{"formula": "Ta2AlC", "space_group": "P6_3/mmc", "property": "relaxed structure and ground state", "method": {"name": "rVV10", "program": "VASP 6.6.1", "in_general": "The crystal is relaxed with density functional theory in VASP, a plane-wave PAW code, using rVV10, a nonlocal van der Waals functional, with spin. DFT starts from a learned potential's guess (PET-MAD or PET-OMat) where that lies near the starting structure, and from the starting structure too where the guess goes far. A few collinear magnetic orders are tried wherever a moment survives, and the relaxation keeps the starting symmetry unless such an order lowers it. All this is at 0 K, for perfectly ordered crystals, without zero-point energy, spin–orbit coupling or a Hubbard U. VASP gives the energies, forces and stresses, and our own optimiser moves the atoms and the cell, with the stress corrected for the finite cutoff."}, "structure": {"cell": {"a": 3.107, "c": 14.007}, "sites": [["Ta", "4f", "1/3", "2/3", 0.5909], ["Al", "2c", "1/3", "2/3", 0.25], ["C", "2a", 0, 0, 0]], "relaxed_in": "rVV10", "starting_structure": "a calculated one from the Materials Project", "before_relaxation": {"space_group": "P6_3/mmc", "cell": {"a": 3.08, "c": 13.933}, "sites": [["Ta", "4f", "1/3", "2/3", 0.5899], ["Al", "2c", "1/3", "2/3", 0.25], ["C", "2a", 0, 0, 0]]}}, "values": {"volume_Å3_per_atom": 14.64, "density_g_per_cm3": 11.37, "formation_energy_eV_per_atom": -0.461, "band_gap_eV": 0.0, "magnetic_order": "none"}, "notes_on_the_results": {"notes": ["Relaxed Ta₂AlC: space group P6_3/mmc, 8 atoms in the primitive cell, 14.64 Å³ per atom, 11.37 g/cm³", "Neighbours: Ta has 3 C at 2.20 Å, 3 Al at 2.86 Å and 9 Ta at 3.11 Å. Al has 6 Ta at 2.86 Å and 6 Al at 3.11 Å [anticuboctahedron]. C has 6 Ta at 2.20 Å [CTa₆ octahedron].", "Formation energy: −0.461 eV per atom, from bcc Ta (space group Im-3m), fcc Al (space group Fm-3m) and graphite (space group P6_3/mmc).", "Magnetism: no moments. No lower state came from starting with parallel spins.", "Band gap (rVV10): none, so it is a metal. The density of states at the Fermi level, averaged over about 0.1 eV, is 0.35 per eV per atom."]}, "run_times": {"this_calculation": ["VASP, rVV10 single point, 4 runs (8 atoms): from 21 s (300 k-points, light settings) to 44 s (507 k-points) on 16 vCPUs, summing to 2.2 min.", "The learned potential PET-OMat, finite-difference Hessian to precondition DFT's relaxation, 2 runs (8 atoms): 7 to 12 s each on 4 vCPUs.", "VASP, rVV10 relaxation, 2 runs (8 atoms, 4 steps): 2.4 min (300 k-points) and 2.5 min (507 k-points) on 16 vCPUs (AMD EPYC).", "VASP, rVV10 single point with band energies (8 atoms, 507 k-points, bands at 114 k-points): 64 s on 16 vCPUs (AMD EPYC).", "Together these used 2.2 vCPU-hours."]}}